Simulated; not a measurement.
{"formula": "Cs3UCl6", "space_group": "P2_1/c", "property": "Bader charges", "method": {"name": "r²SCAN+U (U = 1 eV on uranium), with Bader's analysis of the density", "program": "our DFT code", "known_error": "In our tests on over 100 crystals, our DFT code's and VASP's mean charges of an element differed by 0.01 e in the median, and by about 0.3 e at most, in perchlorates, where our DFT code's match a calculation with all the electrons."}, "notes": ["A Bader charge is not an oxidation state: in a salt it's usually smaller, and in an alloy it also counts how the atoms share the space.", "Our own script averages the atoms' charges, and gives any maximum of the density on a bond between two like atoms of a non-metal or metalloid to those atoms.", "The values leave out spin–orbit coupling.", "The remaining notes are on the crystal's structure and ground state.", "The ground state's moments on uranium are the spins alone, without the orbital moments that spin–orbit coupling brings. The real moments on uranium, and their order, may be quite different, or they may vanish.", "In our tests on UO₂, CeO₂ and CeF₃, the gap in r²SCAN+U was about 1 to 3 eV too narrow (against the measured gaps in Chen and Kaltsoyannis, J. Phys. Chem. C 126, 11426, 2022; Lukens et al., Chemical Science, 2023; and Itoh et al., Journal of Luminescence, 2009).", "With spin–orbit coupling a gap in r²SCAN+U is usually too narrow, so it needn't be nearer the real one than the gap without.", "r²SCAN+U can choose the wrong magnetic order, or give one to a crystal that really has none."], "caution": "The crystal's structure or ground state is in some doubt; see the notes after the results.", "structure": {"cell": {"a": 8.092, "b": 8.671, "c": 13.822, "beta": 123.63}, "sites": [["Cs", "2a", 0, 0, 0], ["Cs", "4e", 0.2161, 0.0687, 0.7433], ["U", "2d", 0.5, 0, 0.5], ["Cl", "4e", 0.175, 0.1729, 0.453], ["Cl", "4e", 0.2623, 0.7366, 0.4266], ["Cl", "4e", 0.3973, 0.0571, 0.276]], "relaxed_in": "r²SCAN+U (U = 1 eV on uranium)", "starting_structure": "a calculated one from the Alexandria database"}, "values": {"mean_charges_e": {"Cs": 0.88, "U": 2.13, "Cl": -0.8}, "mean_basin_volumes_Å3": {"Cs": 40.3, "U": 21.8, "Cl": 38.3}}, "ground_state": {"method": "r²SCAN+U", "program": "our DFT code", "energy_above_hull_meV_per_atom": 16, "magnetic_order": "ferromagnetic", "kind_of_order_is_decided_in_this_method": false}, "notes_on_the_results": {"notes": ["The basins leave out 8% of the cell, where the density is under 0.001 electrons per bohr³.", "The remaining notes are on the crystal's structure and ground state.", "The crystal lies 16 meV per atom above another structure of this formula, one built by analogy with a form of Cs₃PrCl₆, in space group C2/c.", "The magnetic order is undecided, since the lowest states are too close to rank with confidence. The spins lie 8.1 Å or more apart and hardly couple, so they would be paramagnetic at all but the lowest temperatures."]}, "run_times": {"this_property": ["Our DFT code, r²SCAN+U single point with Bader charges (20 atoms, 60 k-points, spin-polarised): 67 s on 16 vCPUs (Intel Xeon)."]}}